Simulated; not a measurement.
{"formula": "Sr2YMnS5", "space_group": "Cmc2_1", "property": "relaxed structure and formation energy", "method": {"name": "r²SCAN", "program": "dft", "known_error": "On compounds other than oxides and halides in our tests, it missed measured formation enthalpies by 0.06 eV per atom and volumes by 1.6% on average. Its competing phases and elements may have used one too. Put on one zero, their energies agreed within 0.13 meV per atom in nine of ten, but about one magnetic run in fifty ended in another state."}, "notes": ["A learned potential took the relaxation's first steps, and DFT finished it. No distortion of lower symmetry was looked for, except any that an order of spins or orbitals brings, so the crystal may be unstable against one.", "The hull is built from a list of measured and predicted phases of these elements, in the same method. Most of those were relaxed by a learned potential and then loosely by DFT, which in a few left the potential's cell as it was.", "In our tests the cohesive energies of 22 transition metals missed by 0.4 eV per atom on average, and a compound carries its elements' errors in proportion.", "A label such as Sr1 counts that element's sites, in the structure's order.", "Our list of phases has no other structure of this formula, so none was compared.", "Its gap is called direct or indirect in the zone of the magnetic cell, which is twice as large as the crystal's primitive cell and folds its bands.", "r²SCAN can choose the wrong magnetic order, or give one to a crystal that really has none."], "caution": "Some of these results are doubtful; see the notes after them.", "structure": {"cell": {"a": 4.057, "b": 17.403, "c": 12.193}, "sites": [["Sr", "4a", 0, 0.1199, 0], ["Sr", "4a", 0, 0.1245, 0.3509], ["Y", "4a", 0, 0.1998, 0.6593], ["Mn", "4a", 0, 0.4468, 0.2518], ["S", "4a", 0, 0.0324, 0.6676], ["S", "4a", 0, 0.3038, 0.0125], ["S", "4a", 0, 0.3185, 0.3159], ["S", "4a", 0, 0.3497, 0.6748], ["S", "4a", 0, 0.4993, 0.9159]], "relaxed_in": "r²SCAN", "before_relaxation": {"source": "a calculated one from the Alexandria database", "space_group": "Cmc2_1", "cell": {"a": 4.014, "b": 17.571, "c": 12.351}, "sites": [["Sr", "4a", 0, 0.1201, 0], ["Sr", "4a", 0, 0.1233, 0.3524], ["Y", "4a", 0, 0.2012, 0.6561], ["Mn", "4a", 0, 0.4452, 0.2569], ["S", "4a", 0, 0.0377, 0.6675], ["S", "4a", 0, 0.2992, 0.0086], ["S", "4a", 0, 0.3186, 0.3129], ["S", "4a", 0, 0.3509, 0.6758], ["S", "4a", 0, 0.4996, 0.9189]]}}, "values": {"formation_energy_eV_per_atom": -1.974, "energy_above_hull_meV_per_atom": 60, "cohesive_energy_eV_per_atom": 4.83, "band_gap_eV": 0.2, "gap_is_direct": false, "least_direct_gap_eV": 0.28, "density_g_per_cm3": 3.7, "volume_Å3_per_atom": 23.91, "magnetic_order": "antiferromagnetic", "kind_of_order_is_decided_in_this_method": true, "net_moment_μB_per_formula_unit": 0.0, "dimensions_of_bonding": 3, "is_polar": true, "nearest_neighbours_Å": {"Mn–S": 2.21, "Y–S": 2.62, "Sr–S": 2.99}, "neighbours": {"Sr1 and Sr2": "8 S at 2.99 to 3.53 Å [more S from 4.18 Å]", "Y": "6 S at 2.62 to 2.91 Å [YS₆ octahedron, uneven bonds, angles 82 to 97°]", "Mn": "4 S (1 at 2.21, 2 at 2.30 and 1 at 2.37 Å) [MnS₄ tetrahedron, angles 96 to 124°]", "S1": "2 Mn at 2.30 Å (124° apart), 1 Y at 2.91 Å and 2 Sr at 3.35 and 3.53 Å", "S2": "2 Y at 2.71 Å (97° apart) and 3 Sr (2 at 3.09 and 1 at 3.20 Å)", "S3": "1 Mn at 2.37 Å, 2 Y at 2.80 Å and 3 Sr (2 at 3.21 and 1 at 3.40 Å)", "S4": "1 Y at 2.62 Å and 4 Sr at 2.99 Å", "S5": "1 Mn at 2.21 Å and 4 Sr (2 at 3.06 and 2 at 3.09 Å)"}, "shortest_distances_of_other_pairs_Å": {"Y–Mn": 3.45, "Sr–Mn": 3.82, "Sr–Y": 3.98}, "lowest_mixture_of_other_formulas": [{"formula": "SrY2S4", "space_group": "Pnma", "share_of_atoms": 0.389, "formation_energy_eV_per_atom": -2.462, "structure_is_from": "the Materials Project"}, {"formula": "SrS", "space_group": "Fm-3m", "share_of_atoms": 0.333, "formation_energy_eV_per_atom": -2.464, "structure_is_from": "the Materials Project"}, {"formula": "MnS2", "space_group": "P-3m1", "share_of_atoms": 0.167, "formation_energy_eV_per_atom": -0.782, "structure_is_by_analogy": true}, {"formula": "MnS", "space_group": "F-43m", "share_of_atoms": 0.111, "formation_energy_eV_per_atom": -1.12, "structure_is_from": "the Materials Project"}], "energy_above_that_mixture_meV_per_atom": 60}, "notes_on_the_results": {"notes": ["Through its 8 S, Sr1 shares faces with 3 Sr, edges with 3 Sr, 3 Y and 2 Mn, and corners with 4 Sr, 3 Y and 2 Mn. Through its 8 S, Sr2 shares faces with 3 Sr, edges with 3 Sr, 3 Y and 2 Mn, and corners with 4 Sr, 3 Y and 1 Mn. Through its 6 S, Y shares edges with 6 Sr, 2 Y and 2 Mn, and corners with 6 Sr. Through its 4 S, Mn shares edges with 4 Sr and 2 Y, and corners with 3 Sr and 2 Mn (Mn–S–Mn 124°).", "The formation energy is relative to fcc Sr (ferromagnetic in r²SCAN, unlike the real metal; the moments lower that metal by about 8 meV per Sr atom), hcp Y (ferromagnetic in r²SCAN, unlike the real metal; the moments lower that metal by about 40 meV per Y atom), antiferromagnetic δ-Mn (lower in r²SCAN than its usual form) and orthorhombic S₈.", "The MnS in the mixture lies 45 meV per atom below its usual form, which is in space group Fm-3m (COD 9008675).", "Against the structure on which the magnetic orders were first compared, the lowest one's relaxation strains the crystal by up to 1.3% and shifts atoms by up to 0.14 Å.", "Calculated moments can open a gap as narrow as this crystal's in one that is really a metal, as r²SCAN's do in TaSe₂, though a real gap may also be wider."]}, "run_times": {"relaxation_and_ground_state": ["The learned potential PET-OMat, first guess at the structure, which DFT may not use (18 atoms): 8 s on 4 vCPUs (Intel Xeon).", "r²SCAN single point (18 atoms, 24 k-points, spin-polarised): 36 s on 4 vCPUs (AMD EPYC).", "r²SCAN single point, 16 runs (spin-polarised): from 19 s (18 atoms, 120 k-points, light settings) to 2.9 min (72 atoms, 40 k-points, light settings) on 16 vCPUs (AMD EPYC), summing to 18 min.", "r²SCAN relaxation, 3 runs (spin-polarised): from 53 s (18 atoms, 120 k-points, 6 steps) to 6.0 min (72 atoms, 40 k-points, 5 steps) on 16 vCPUs (AMD EPYC), summing to 8.1 min.", "r²SCAN single point with band energies, 3 runs (36 atoms, 96 k-points, spin-polarised): from 2.0 min (bands at 10 k-points) to 4.0 min (bands at 80 k-points) on 16 vCPUs (AMD EPYC), summing to 8.9 min.", "Together these used 9.5 vCPU-hours."]}}